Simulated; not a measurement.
{"formula": "Na2HgO2", "space_group": "I4/mmm", "property": "self-trapping of a carrier as a small polaron", "of": {"carrier": "electron"}, "method": {"name": "r²SCAN supercell at one k-point, searched from several distortions in PBEsol, with the carrier's self-interaction avoided by taking its energy from an orbital of the distorted, neutral cell and its forces from a run with a twentieth of it, and corrected for the cell's size", "program": "VASP 6.6.1, with our DFT code for the permittivities, and pydefect 0.10.1 for the correction", "known_error": "In 34 cases in oxides and halides, of which only three were free holes, it agreed with measurement on whether a carrier traps itself."}, "notes": ["A starting distortion around a single atom was calculated for Hg, and for no other element.", "The values leave out spin–orbit coupling.", "The remaining notes are on the crystal's structure and ground state.", "The gap in r²SCAN is typically 20 to 30% too narrow, by our tests."], "caution": "Some of these results are doubtful; see the notes after them.", "structure": {"cell": {"a": 3.388, "c": 13.296}, "sites": [["Na", "4e", 0, 0, 0.3229], ["Hg", "2a", 0, 0, 0], ["O", "4e", 0, 0, 0.1487]], "relaxed_in": "r²SCAN", "starting_structure": "a measured one from the Crystallography Open Database"}, "values": {"trapping_energy_eV": 0.0}, "ground_state": {"method": "r²SCAN", "program": "our DFT code", "energy_above_hull_meV_per_atom": 0, "magnetic_order": "none"}, "notes_on_the_results": {"notes": ["The supercell has 60 atoms, and its images lie 9.8 Å apart. In that cell, at one mean-value k-point, away from Γ, VASP relaxed two starting distortions with PBEsol, in which none bound the electron, and then the likeliest of them with r²SCAN. In r²SCAN, at that k-point, the undistorted cell's lowest empty orbital is 55% on Hg and 45% on O, counting only what lies within spheres about the atoms, which would miss much of it if it is s-like.", "No self-trapped electron was found. Held on and around one Hg (one with 2 O neighbours), it costs 0.03 eV more than a free electron at the conduction-band bottom, and is on the verge of spreading out. So the trapping energy is given as 0, though that cost is within this method's error. A large polaron, wider than the cell, isn't ruled out.", "The remaining notes are on the crystal's structure and ground state.", "Learned potentials relaxed some other structures of this formula and put them higher, and DFT didn't calculate them, so one may still be lower."]}, "run_times": {"this_property": ["Our DFT code, r²SCAN single point (5 atoms, 147 k-points): 3 s on 4 vCPUs (AMD EPYC).", "Our DFT code, r²SCAN DFPT Γ-point phonons, permittivity and Born charges with their ground state (5 atoms, 243 k-points, further k-points of its own for the field's response): 24 s on 4 vCPUs (AMD EPYC).", "pydefect, finite-size charge corrections: 4 s on 4 vCPUs (AMD EPYC)."]}}